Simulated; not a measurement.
{"formula": "Ir3Si4", "space_group": "Pnma", "property": "surface energy and work function", "of": {"face": "(0 0 1)", "termination": "Si, with Ir (out of IrSi) at 0.64 Å, half a plane of Ir at 1.26 Å, Si at 1.42 Å, Si at 1.71 Å, Si (out of IrSi) at 1.91 Å, Ir at 2.40 Å and Si at 2.90 Å beneath it as cut"}, "method": {"name": "r²SCAN on a slab", "program": "dft", "known_error": "In our r²SCAN tests, work functions were 0.2 eV too low on average and up to 0.7 (37 faces of 16 crystals), and five elements' mean surface energies within 21% of measurement; compounds' are untested."}, "notes": ["The surface stress is rough: in our test on one face of a metal, it went from 0.8 to 1.9 N/m with the mesh and the thickness.", "The cut isn't flat, but goes round some atoms.", "The slab is bare and stoichiometric. A learned potential (PET-OMat) chose its cut and starting positions, from which r²SCAN relaxed it. A reconstruction may have been missed, and no other thickness was tried.", "The values leave out spin–orbit coupling."], "values": {"surface_energy_J_per_m2": 1.97, "work_function_eV": 4.6, "tensile_surface_stress_averaged_over_directions_N_per_m": 0.4, "outer_atoms_move_out_from_slab_middle_A": {"Si": -0.31}}, "structure": {"cell": {"a": 18.9, "b": 3.7, "c": 5.809}, "sites": [["Ir", "4c", 0.0314, 0.25, 0.1964], ["Ir", "4c", 0.1763, 0.25, 0.0012], ["Ir", "4c", 0.3262, 0.25, 0.107], ["Si", "4c", 0.1436, 0.25, 0.3884], ["Si", "4c", 0.27, 0.25, 0.7175], ["Si", "4c", 0.4092, 0.25, 0.4226], ["Si", "4c", 0.4503, 0.25, 0.9738]], "relaxed_in": "r²SCAN", "starting_structure": "a calculated one from the Materials Project", "slab": {"atoms": 56, "thickness_A": 11.6, "surface_cell": {"a": 3.7, "b": 18.9, "gamma": 90.0}}}, "ground_state": {"method": "r²SCAN", "program": "dft", "energy_above_hull_meV_per_atom": 0, "magnetic_order": "none"}, "notes_on_the_results": {"notes": ["The cut breaks 20.0 Ir–Si (2.33 to 2.69 Å), 8.6 Ir–Ir (2.94 to 2.96 Å) and 8.6 Si–Si (2.65 to 2.66 Å) bonds per nm², for the two new faces together.", "Another cut of this face gives 2.03 J/m²."]}, "run_times": {"this_property": ["The learned potential PET-OMat, first guess at the structure, which DFT may not use (28 atoms): 11 s on 4 vCPUs (AMD EPYC).", "The learned potential PET-OMat, screening and relaxations of candidate slabs, 4 runs: from 73 s (at most 112 atoms, 1 face) to 4.9 min (at most 112 atoms, 12 faces) on 16 vCPUs (AMD EPYC), summing to 10 min.", "r²SCAN relaxation in a fixed cell, 5 runs (cell with vacuum): from 54 s (28 atoms, 70 k-points, 5 steps) to 2.1 min (56 atoms, 36 k-points, 6 steps) on 16 vCPUs (AMD EPYC), summing to 7.6 min.", "r²SCAN single point, 7 runs: from 41 s (28 atoms, 540 k-points) to 2.3 min (56 atoms, 64 k-points, cell with vacuum) on 16 vCPUs, summing to 9.0 min.", "r²SCAN single point, 2 runs (28 atoms): 1.9 min (504 k-points) and 5.4 min (600 k-points) on 4 vCPUs.", "Together these used 7.6 vCPU-hours.", "These runs were for 5 cuts of its faces together."]}}